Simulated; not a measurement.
{"formula": "Ti3MnPd2Al3", "space_group": "P-62m", "property": "plasma frequency and Fermi velocity", "method": {"name": "r²SCAN", "program": "The DFT code and BoltzTraP2 26.3.1", "known_error": "In our tests on 28 metals, its plasma frequencies missed the measured ones by 13% in the median and were mostly too high, most of all in the magnets Fe and FeSn, at 1.7 and 2.6 times the measured."}, "notes": ["BoltzTraP2 interpolated the bands from 144 irreducible k-points. The sums over the Fermi surface are at 300 K, without spin–orbit coupling. The plasma frequency is Drude's, unscreened. All electrons are taken to have one mean free path λ, which isn't calculated. Correlations that make electrons heavier are left out.", "These are the figures of the magnetic order that is given, and can change much with that order."], "caution": "The crystal's structure or ground state is in some doubt; see the notes after the results.", "structure": {"cell": {"a": 7.321, "c": 2.906}, "sites": [["Ti", "3f", 0.2612, 0, 0], ["Mn", "1b", 0, 0, 0.5], ["Pd", "2c", "1/3", "2/3", 0], ["Al", "3g", 0.6229, 0, 0.5]], "relaxed_in": "r²SCAN", "starting_structure": "a calculated one from the Alexandria database"}, "values": {"plasma_frequency_eV": 2.25, "rms_fermi_velocity_1e5_m_per_s": 2.07, "resistivity_times_mean_free_path_1e-16_ohm_m2": 23.6, "lowest_plasma_frequency_eV": 2.15, "highest_plasma_frequency_eV": 2.3, "resistivity_times_mean_free_path_along_best_axis_1e-16_ohm_m2": 22.4, "resistivity_times_mean_free_path_along_worst_axis_1e-16_ohm_m2": 24.3, "spin_polarisation_of_current_percent": 11}, "ground_state": {"method": "r²SCAN", "program": "dft", "energy_above_hull_meV_per_atom": 64, "magnetic_order": "ferrimagnetic", "kind_of_order_is_decided_in_this_method": false}, "notes_on_the_results": {"notes": ["The plasma frequency is 2.30 eV in the ab plane and 2.15 along c, with a root mean square of 2.25.", "The resistivity times λ is 24.3 × 10⁻¹⁶ Ω m² in the ab plane and 22.4 along c, with a harmonic mean of 23.6.", "The mean plasma frequency is 1.67 eV for the majority spin and 1.50 eV for the minority spin, which add in squares. In these sums the two spins have 0.51 and 0.17 states per eV and atom, with root-mean-square velocities of 1.78 and 2.77 × 10⁵ m/s. With one relaxation time, the current's spin polarisation is 11%, in favour of the majority spin.", "The remaining notes are on the crystal's structure and ground state.", "The magnetic order is undecided, since the lowest states are too close to rank with confidence. DFT often gives a metal weak moments that the real one lacks, so this one's may not be real."]}, "run_times": {"this_property": ["r²SCAN single point with band energies, 3 runs (9 atoms, 833 k-points, spin-polarised): from 21 s (bands at 320 k-points) to 29 s (bands at 72 k-points) on 16 vCPUs (AMD EPYC), summing to 73 s.", "BoltzTraP2, band interpolation and Boltzmann transport, 2 runs (9 atoms, 10 bands): 6 s (72 irreducible k-points) and 6 s (144 irreducible k-points) on 4 vCPUs (AMD EPYC).", "Together these used 20 vCPU-minutes."]}}